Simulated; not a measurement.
{"formula": "MnFeB2", "space_group": "Pmn2_1", "property": "plasma frequency and Fermi velocity", "method": {"name": "r²SCAN", "program": "The DFT code and BoltzTraP2 26.3.1", "known_error": "In our tests on 28 metals, its plasma frequencies missed the measured ones by 13% in the median and were mostly too high, most of all in the magnets Fe and FeSn, at 1.7 and 2.6 times the measured."}, "notes": ["BoltzTraP2 interpolated the bands from 495 irreducible k-points. The sums over the Fermi surface are at 300 K, without spin–orbit coupling. The plasma frequency is Drude's, unscreened. All electrons are taken to have one mean free path λ, which isn't calculated. Correlations that make electrons heavier are left out.", "These are the figures of the magnetic order that is given, and can change much with that order.", "The remaining notes are on the crystal's structure and ground state.", "r²SCAN puts the magnetic metals Cr, Fe and Co too low in energy beside many of their compounds, so one that has been made can seem unstable, most of all where that element is among its competing phases.", "r²SCAN can give a metal moments that are too large, or that the real one lacks, and can choose the wrong order."], "structure": {"cell": {"a": 2.935, "b": 5.494, "c": 4.088}, "sites": [["Mn", "2a", 0, 0.0756, 0], ["Fe", "2a", 0, 0.5716, 0.2569], ["B", "2a", 0, 0.2158, 0.495], ["B", "2a", 0, 0.7153, 0.7648]], "relaxed_in": "r²SCAN", "starting_structure": "a calculated one from the Open Quantum Materials Database"}, "values": {"plasma_frequency_eV": 4.04, "rms_fermi_velocity_1e5_m_per_s": 3.51, "resistivity_times_mean_free_path_1e-16_ohm_m2": 11.7, "lowest_plasma_frequency_eV": 3.23, "highest_plasma_frequency_eV": 5.09, "resistivity_times_mean_free_path_along_best_axis_1e-16_ohm_m2": 7.74, "resistivity_times_mean_free_path_along_worst_axis_1e-16_ohm_m2": 17.8, "spin_polarisation_of_current_percent": 1}, "ground_state": {"method": "r²SCAN", "program": "dft", "energy_above_hull_meV_per_atom": 22, "magnetic_order": "ferromagnetic"}, "notes_on_the_results": {"notes": ["The plasma frequency is 5.09 eV along c, 3.54 along a and 3.23 along b, with a root mean square of 4.04.", "The resistivity times λ is 7.74 × 10⁻¹⁶ Ω m² along c, 14.0 along a and 17.8 along b, with a harmonic mean of 11.7.", "The mean plasma frequency is 2.86 eV for the majority spin and 2.85 eV for the minority spin, which add in squares. In these sums the two spins have 0.14 and 0.28 states per eV and atom, with root-mean-square velocities of 4.27 and 3.04 × 10⁵ m/s. With one relaxation time, the current's spin polarisation is 1%, in favour of the majority spin.", "The remaining notes are on the crystal's structure and ground state.", "The crystal lies 22 meV per atom above another structure of this formula, one from our own calculations in space group Amm2."]}, "run_times": {"this_property": ["r²SCAN single point with band energies, 3 runs (8 atoms, 1,296 k-points, spin-polarised): from 19 s (bands at 192 k-points) to 27 s (bands at 320 k-points) on 16 vCPUs (AMD EPYC), summing to 71 s.", "BoltzTraP2, band interpolation and Boltzmann transport, 2 runs (8 atoms): 6 s (9 bands, 192 irreducible k-points) and 6 s (10 bands, 495 irreducible k-points) on 4 vCPUs (AMD EPYC).", "Together these used 20 vCPU-minutes."]}}